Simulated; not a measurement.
{"formula": "LiScAs2O7", "space_group": "C2", "property": "effective masses", "method": {"name": "r²SCAN without spin–orbit coupling or phonons, as the bare bands' conductivity masses, averaged over each edge's carriers at 300 K", "program": "The DFT code and BoltzTraP2 26.3.1", "known_error": "We have no test on bands as narrow as its holes', whose masses depend strongly on the functional, and whose real carriers often hop as small polarons, while in our tests the electrons' masses of 12 semiconductors were 8% off HSE06's."}, "notes": ["A carrier's mass is the harmonic mean over directions.", "The distance to the next band is the least at one k-point, among the states within 0.1 eV of the edge.", "Coordinates of k are in the reciprocal axes of the conventional cell.", "The remaining notes are on the crystal's structure and ground state.", "The gap in r²SCAN is typically 20 to 30% too narrow, by our tests."], "values": {"electron_mass_mₑ": 0.62, "electron_masses_by_direction_mₑ": {"at 10° from [10−1]": 0.45, "at 9° from [101]": 0.67, "along b": 0.87}, "electron_density_of_states_mass_mₑ": 0.62, "effective_density_of_conduction_states_at_300_K_per_cm3": 1.2e+19, "conduction_bottom_at": "Γ", "distance_to_the_next_conduction_band_eV": 1.23, "hole_mass_mₑ": 3.8, "hole_masses_by_direction_mₑ": {"along b": 2.3, "at 13° from the normal to the ab plane": 4.4, "at 13° from a": 8.8}, "hole_density_of_states_mass_mₑ": 4.6, "effective_density_of_valence_states_at_300_K_per_cm3": 2.5e+20, "valence_top_at": "zone-boundary point k = (0, 0, 0.5)", "distance_to_the_next_valence_band_eV": 0.15}, "structure": {"cell": {"a": 6.794, "b": 8.557, "c": 4.857, "beta": 103.97}, "sites": [["Li", "2a", 0, 0, 0], ["Sc", "2a", 0, 0.3798, 0], ["As", "4c", 0.2161, 0.7141, 0.409], ["O", "2b", 0, 0.7861, 0.5], ["O", "4c", 0.1116, 0.1957, 0.2814], ["O", "4c", 0.1755, 0.5415, 0.2506], ["O", "4c", 0.2475, 0.857, 0.1872]], "relaxed_in": "r²SCAN", "starting_structure": "a calculated one from the Materials Project"}, "ground_state": {"method": "r²SCAN", "program": "dft", "energy_above_hull_meV_per_atom": 0, "magnetic_order": "none"}, "run_times": {"this_property": ["r²SCAN single point with band energies (11 atoms, 75 k-points, bands at 114 k-points): 19 s on 4 vCPUs (AMD EPYC).", "r²SCAN single point with band energies, 4 runs (11 atoms, 75 k-points): from 7 s (bands at 149 k-points) to 16 s (bands at 294 k-points) on 16 vCPUs (AMD EPYC), summing to 47 s.", "BoltzTraP2, band interpolation and Boltzmann transport (11 atoms, 5 bands, 517 irreducible k-points): 8 s on 4 vCPUs (AMD EPYC).", "Together these used 14 vCPU-minutes."]}}